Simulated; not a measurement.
{"formula": "W2Se3S", "space_group": "P-6m2", "property": "lattice thermal conductivity", "of": {"temperature_K": 300}, "method": {"name": "the phonons' Boltzmann equation with three-phonon, four-phonon and isotope scattering, and wave-like tunnelling between branches, on forces from r²SCAN+rVV10", "program": "The DFT code, phono3py 4.13 and FourPhonon 1.3, with our own scripts for the force constants", "known_error": "In our test of r²SCAN+rVV10 near 300 K on 14 crystals of layers or chains, and none of molecules, it was typically a factor of 1.4 from the measured value, and mostly too high."}, "notes": ["Se and S are ordered here on sites with like surroundings, over which a real sample may mix them at random. The conductivity is the ordered model's. Scattering by disorder is left out, so the disordered alloy's may be several times lower, above all where it mixes unlike masses.", "The conductivity is a mean over directions, for the perfect lattice as it is at 0 K, whether or not that survives to this temperature.", "The force constants were fitted to the forces in 90 randomly displaced supercells, with Born charges found by perturbation theory with r²SCAN.", "Across weak bonds the value is the least sure: in three layered crystals, other random supercells moved it by 11 to 24%, and the ratio of the best direction to the worst by up to 37%.", "The strongest bonds set the cubic forces' share, which says little of a loosely held atom.", "The carriers' medians are weighted by the heat that each mode carries, and that of the free path needn't be the product of the other two. These medians follow whichever modes still carry the heat, so more scattering can raise them.", "The carriers' speed along a direction is only its part that way, and the figures that name no direction are of the mean.", "Branches are counted from the lowest at each wavevector.", "The phonons' mesh has 675 wavevectors, and a listed mode's share of the heat is that of all its equivalent wavevectors together. The modes nearest Γ also stand for the longer waves that the mesh misses, so their shares, and those of the lowest frequencies, depend on the mesh.", "The grains' walls are taken to scatter every phonon.", "Wavevectors q are in the reciprocal axes of the conventional cell.", "The values leave out spin–orbit coupling."], "caution": "The crystal's structure or ground state is in some doubt; see the notes after the results.", "structure": {"cell": {"a": 3.265, "c": 25.983}, "sites": [["W", "1a", 0, 0, 0], ["W", "1b", 0, 0, 0.5], ["W", "2h", "1/3", "2/3", 0.2543], ["Se", "2g", 0, 0, 0.1897], ["Se", "2g", 0, 0, 0.3188], ["Se", "2h", "1/3", "2/3", 0.0646], ["S", "2h", "1/3", "2/3", 0.441]], "relaxed_in": "r²SCAN+rVV10", "starting_structure": "a calculated one from the Alexandria database"}, "values": {"conductivity_W_per_m_K": 52, "conductivity_by_axis_W_per_m_K": {"a": 77, "b": 77, "c": 1.3}, "isotopically_pure_conductivity_W_per_m_K": 61, "conductivity_in_100_nm_grains_W_per_m_K": 18, "lattice_thermal_diffusivity_mm2_per_s": 28, "isochoric_heat_capacity_MJ_per_m3_K": 1.88, "heat_carriers": {"median_free_path_nm": 230, "median_speed_km_per_s": 2.6, "median_lifetime_ps": 62, "percent_of_heat_capacity_that_carries_half_the_heat": 4.3}, "heat_carriers_along_the_best_direction": {"median_speed_km_per_s": 2.3, "median_lifetime_ps": 62, "percent_of_heat_capacity_that_carries_half_the_heat": 2.6}, "heat_carriers_along_the_worst_direction": {"median_speed_km_per_s": 1.3, "median_lifetime_ps": 140, "percent_of_heat_capacity_that_carries_half_the_heat": 0.04}, "frequency_below_which_heat_is_carried_cm-1": {"50%": 81, "90%": 127}, "percent_of_heat_by_frequency_cm-1": {"0 to 40": 13, "40 to 60": 13, "60 to 80": 22, "80 to 100": 18, "100 to 120": 19, "120 to 140": 9, "over 140": 5}, "percent_of_heat_by_branch": {"1": 7, "2": 6, "3": 6, "4": 7, "5": 6, "6": 6, "7 to 36": 61}, "modes_that_carry_the_most_heat": [{"branch": 9, "at": "q = (1/15, 0, 1/3)", "equivalent_wavevectors": 12, "frequency_cm-1": 39, "speed_km_per_s": 4.3, "lifetime_ps": 90, "percent_of_heat": 2.0}, {"branch": 12, "at": "q = (2/15, 1/15, 1/3)", "equivalent_wavevectors": 24, "frequency_cm-1": 103, "speed_km_per_s": 3.6, "lifetime_ps": 81, "percent_of_heat": 1.9}, {"branch": 12, "at": "q = (2/15, 0, 1/3)", "equivalent_wavevectors": 12, "frequency_cm-1": 83, "speed_km_per_s": 4.3, "lifetime_ps": 110, "percent_of_heat": 1.6}, {"branch": 8, "at": "q = (1/15, 0, 0)", "equivalent_wavevectors": 6, "frequency_cm-1": 38, "speed_km_per_s": 4.7, "lifetime_ps": 100, "percent_of_heat": 1.5}, {"branch": 8, "at": "q = (1/5, 2/15, 1/3)", "equivalent_wavevectors": 24, "frequency_cm-1": 108, "speed_km_per_s": 2.6, "lifetime_ps": 110, "percent_of_heat": 1.3}, {"branch": 12, "at": "q = (1/15, 0, 1/3)", "equivalent_wavevectors": 12, "frequency_cm-1": 47, "speed_km_per_s": 4.6, "lifetime_ps": 64, "percent_of_heat": 1.2}, {"branch": 9, "at": "q = (1/15, 1/15, 1/3)", "equivalent_wavevectors": 12, "frequency_cm-1": 64, "speed_km_per_s": 4.1, "lifetime_ps": 79, "percent_of_heat": 1.2}, {"branch": 9, "at": "q = (2/15, 0, 1/3)", "equivalent_wavevectors": 12, "frequency_cm-1": 73, "speed_km_per_s": 4.0, "lifetime_ps": 88, "percent_of_heat": 1.2}], "heat_capacity_weighted_anharmonic_linewidth_percent_of_frequency": 0.19, "cubic_forces_at_classical_thermal_displacements_percent_of_harmonic": 12, "four_phonon_percent_of_heat_carrying_phonons_scattering": 3, "tunnelling_percent_of_conductivity": 0}, "ground_state": {"method": "r²SCAN+rVV10", "program": "dft", "energy_above_hull_meV_per_atom": 10, "magnetic_order": "none"}, "notes_on_the_results": {"notes": ["The conductivity would be 6% higher without four-phonon scattering, and 22% lower in the relaxation-time approximation.", "Our own correction for the longest sound waves, which phono3py's mesh samples poorly, gives 4% of the conductivity.", "A separate calculation of its harmonic spectrum, by frozen waves, found no imaginary mode at its own wavevectors.", "The remaining notes are on the crystal's structure and ground state.", "At its size, the gap in r²SCAN+rVV10 is typically 20 to 40% too narrow, by our tests, and can be under half the real one."]}, "run_times": {"this_property": ["Drawing of randomly displaced supercells: 1 s on 4 vCPUs (AMD EPYC).", "r²SCAN+rVV10 single point, 94 runs: from 7 s (36 atoms, 9 k-points) to 31 s (60 atoms, 10 k-points) on 16 vCPUs, summing to 29 min.", "r²SCAN DFPT permittivity and Born charges with their ground state (12 atoms, 288 k-points, 288-point k-mesh for the density and further k-points of its own for the field's response): 61 s on 16 vCPUs (AMD EPYC).", "phono3py and FourPhonon, phonon Boltzmann transport with three-phonon scattering and randomly sampled four-phonon processes, after a fit of force constants to given forces (12 atoms, 675 three-phonon q-points): 5.1 min on 16 vCPUs (AMD EPYC).", "Together these used 9.4 vCPU-hours."]}}